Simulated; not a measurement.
{"fragment": "Mo(HF)NF", "formula": "MoHNF2", "face": "β-Mo₂N(001)", "about": "Part of a network of reactions for the thermal atomic layer deposition of Mo2N on itself. The slab was cut from the crystal at rev-vdW-DF2's lattice (a = 4.244, c = 7.987 Å), and is 10.3 Å thick, with its lowest 67% of atoms held and Mo and N outermost. In rev-vdW-DF2 it had the lowest surface energy of 12 endings with the film's own formula, of 8 low-index faces that aren't polar, each in its smallest cell. In rev-vdW-DF2's tests of this slab with Cl, CO and an adatom, a finer k-mesh than the energies' moved an energy of adsorption by up to 0.03 eV (1.3%), a wider cell (where the site was the same) by 0.01 eV (0.4%), and more held layers by 0.01 eV (0.6%), where the percentages are of those energies' mean size. In rev-vdW-DF2 3.5% of the bulk crystal's phonon modes are imaginary, down to 125i cm⁻¹, so it may distort, though this slab didn't. By that functional's static energies this ending would take up more N wherever the film is stable, so a lone fragment here binds to a face that would probably be partly covered. Vibrations are taken on a rigid slab, so by the reduced mass the stretch of a bond to one of its N, other than H's, can be a quarter or more too low. The film is taken to be this form of the crystal, though it may grow in another, or be amorphous.", "method": "Plane-wave PAW DFT. rev-vdW-DF2 made the structures and vibrations, from starts that learned potentials proposed, and r²SCAN+rVV10, optB88-vdW and RPBE are single points on those structures. optB88-vdW is close kin to rev-vdW-DF2, so their agreement shows little, and RPBE has no dispersion, so it binds large fragments too weakly. A star marks what is adsorbed. Each fragment is alone in its cell on a clean face, where a film that grows is crowded and rough. Energies are electronic, with no zero-point energy unless they say so. The slab is Mo72N36, with its lowest 72 atoms held, in a cell of 1.08 nm² by 27.5 Å, with a dipole correction. Its k-mesh is 2×2 shifted for structures and 3×3 shifted for energies, which are extrapolated from a Gaussian smearing of 0.2 eV. Each energy had a search for lower electronic states. rev-vdW-DF2's also tested for a magnet, and the other methods have spin only where it found one. Free molecules and solids were relaxed in rev-vdW-DF2 too, in cells and meshes of their own, and each method has one cutoff for them and the slab. Atoms count as bonded within 1.22 times the sum of their covalent radii plus 0.1 Å, and hollows of different stacking aren't told apart. Wavenumbers are with the slab held still, so by the reduced mass the stretch of a bond to one of its atoms is too low, by up to about half where that atom is much the lighter.", "search": "The learned potential PET-MAD relaxed 112 starts, which were made by docking it at random sites. It then tried 64 changes to the lowest. Another learned potential relaxed 144 more starts. DFT relaxed 5 of the proposed structures.", "known_errors": ["Against 9 binding energies of H, O and small molecules on Ru, Rh and Ir, derived from measurements, the mean absolute error was 0.33 eV (29% of the mean size) in rev-vdW-DF2, 0.49 (43%) in r²SCAN+rVV10, 0.33 (29%) in optB88-vdW and 0.29 (25%) in RPBE. In rev-vdW-DF2, all of them were too strong. RPBE's error is mostly that of NH₃ and two alkanes, which it binds too weakly or not at all. In rev-vdW-DF2, 7 differences between them of over 0.2 eV (0.61 on average) were 25% off, and 100% had the right sign. So rev-vdW-DF2 missed our pass mark (0.2 eV and 25%, with differences under 50% off and 85% right in sign). Trends between faces are barely tested. No measured case had a halogen, a precursor or a large ligand, or was on Mo or a compound.", "In all 26 whole reactions that were checked against tabulated enthalpies (of metal halides, carbonyls and RuO₄), all four methods put the way from the gaseous precursor to the film too far uphill, by a mean 1.6 to 1.9 eV a molecule (47% to 57% of the mean size). Their spread doesn't show this error, and how it's shared among the steps is unknown.", "A random 75 early fragments were searched again, about three times as hard and from another seed. In rev-vdW-DF2 that found a state over 0.1 eV lower (3% of a mean formation energy) in 6 of them, by at most 0.8 eV. The larger ones among them had had about 50 to 65 starts on PET-MAD, where later ones have 112."], "first_starts_that_became_something_else_on_PET-MAD": {"MoNF* + HF*": 30, "MoNF2* + H*": 13, "MoHNF2*": 3, "Mo(NH)F* + F*": 1}, "formation_energy_eV": {"reaction": "Mo(solid) + 2 HF(g) + NH3(g) → Mo(HF)NF* + 2 H2(g)", "rev-vdW-DF2": -1.02, "r²SCAN+rVV10": -1.22, "optB88-vdW": -1.24, "RPBE": -0.01, "range": "1.23 eV, 141% of their mean size (0.22 eV without RPBE)", "signs": "too near zero to tell"}, "in_rev-vdW-DF2": {"bonded": "Mo to 4 Mo; F to 1 Mo; N to 2 Mo", "bonds_to_the_slab_Å": {"Mo1–Mo(s)": [2.46, 2.6, 3.0, 3.13], "F4–Mo(s)": [2.17], "N5–Mo(s)": [2.08, 2.15]}, "own_bonds_Å": {"Mo1–F2": 2.3, "F2–H3": 1.01, "Mo1–F4": 2.05, "Mo1–N5": 1.8}, "bader_charge_e": -0.88, "bader_charges_e": {"Mo1": 1.13, "F2": -0.72, "H3": 0.56, "F4": -0.69, "N5": -1.16}, "work_function_eV": {"clean": 4.15, "with_it": 4.43}, "d_band_centre_of_the_bonded_atoms_when_clean_eV": -0.3, "largest_move_of_a_slab_atom_Å": 0.25, "wavenumbers_cm-1": "70 92 130 147 166 183 233 275 300 429 453 485 634 785 2562", "poses_and_their_eV_above_it_on_the_structures_mesh": [["Mo to 4 Mo; F to 1 Mo; N to 2 Mo", 0.0], ["Mo to 2 Mo and 1 N; N to 2 Mo", 0.35]], "structure_Å": "Mo1 0.00 0.00 1.56; F2 1.37 1.00 3.12; H3 1.45 1.57 2.29; F4 1.13 -1.67 1.92; N5 -1.78 -0.03 1.35; Mo(s) -2.11 -1.46 -0.23; Mo(s) 0.87 1.40 -0.27; Mo(s) -2.03 1.34 -0.19; Mo(s) 0.85 -1.69 -0.23"}, "doubts": ["Some of these results are doubtful; see the notes after them."], "notes_on_the_results": {"doubts": ["In DFT 3 of its 5 starts didn't stay whole, and the lowest of those became Mo(NH)F2*, so this minimum may be a high and short-lived one, whose energy is no guide to how strongly the face binds it."]}, "run_times": ["a search for a fragment's poses with the learned potential PET-MAD (113 atoms): 775 s on 16 vCPUs (AMD EPYC).", "relaxations with a learned potential, and not DFT (113 atoms): 37 s on one shared H100.", "rev-vdW-DF2 relaxation of a slab, 6 runs (108 to 113 atoms): 56 to 938 s each on 16 vCPUs (AMD EPYC, Intel Xeon).", "rev-vdW-DF2 single point on a slab, with a search for lower electronic states, 3 runs (108 to 113 atoms): 31 to 1,904 s each on 16 vCPUs (AMD EPYC, Intel Xeon).", "r²SCAN+rVV10 single point on a slab, with a search for lower electronic states, 2 runs (108 to 113 atoms): 173 to 227 s each on 16 vCPUs (AMD EPYC).", "optB88-vdW single point on a slab, with a search for lower electronic states, 2 runs (108 to 113 atoms): 77 to 95 s each on 16 vCPUs (AMD EPYC, Intel Xeon).", "RPBE single point on a slab, with a search for lower electronic states, 2 runs (108 to 113 atoms): 62 to 122 s each on 16 vCPUs (AMD EPYC, Intel Xeon).", "rev-vdW-DF2 force constants of an adsorbate by finite differences in the DFT code (113 atoms): 796 s on 16 vCPUs (AMD EPYC)."]}